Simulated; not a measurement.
{"formula": "Ti11Co4In9", "space_group": "Cmmm", "property": "relaxed structure and formation energy", "method": {"name": "r²SCAN", "program": "dft", "known_error": "On magnetic metals in our tests, it missed measured formation enthalpies by 0.08 eV per atom and volumes by 2% on average. Its competing phases and elements may have used any of our builds. Put on one zero, their energies agreed within 0.13 meV per atom in nine of ten, but about one magnetic run in fifty ended in another state."}, "notes": ["A learned potential took the relaxation's first steps, and DFT finished it. No distortion of lower symmetry was looked for, except any that an order of spins or orbitals brings, so the crystal may be unstable against one.", "The hull is built from a list of measured and predicted phases of these elements, in the same method. Most of those were relaxed by a learned potential and then loosely by DFT, which in a few left the potential's cell as it was.", "In our tests the cohesive energies of 22 transition metals missed by 0.4 eV per atom on average, and a compound carries its elements' errors in proportion.", "The states at the Fermi level are averaged over about 0.1 eV.", "A label such as Ti1 counts that element's sites, in the structure's order.", "The formation energy is relative to ω-Ti (lower in r²SCAN than its usual form), ferromagnetic fcc Co (lower in r²SCAN than its usual form) and tetragonal In.", "Our list of phases has no other structure of this formula, so none was compared.", "r²SCAN puts the magnetic metals Cr, Fe and Co too low in energy beside many of their compounds, so one that has been made can seem unstable, most of all where that element is among its competing phases. In our tests, the formation energies of CoSb, Co₂P, Zr₂Co, HfCo₂, FeGe, FeSi and Cr₃Si lay about 0.1 to 0.2 eV per atom above measured ones, but those of Pt's alloys with Cr or Fe (CrPt₃, FePt, FePt₃ and Fe₃Pt) lay about as far below.", "r²SCAN can give a metal moments that are too large, or that the real one lacks, and can choose the wrong order."], "structure": {"cell": {"a": 13.632, "b": 19.75, "c": 3.067}, "sites": [["Ti", "2a", 0, 0, 0], ["Ti", "4g", 0.3179, 0, 0], ["Ti", "4i", 0, 0.1464, 0], ["Ti", "4i", 0, 0.3739, 0], ["Ti", "8p", 0.2492, 0.3267, 0], ["Co", "8q", 0.1462, 0.3983, 0.5], ["In", "2c", 0.5, 0, 0.5], ["In", "8q", 0.1056, 0.2551, 0.5], ["In", "8q", 0.1508, 0.0733, 0.5]], "relaxed_in": "r²SCAN", "before_relaxation": {"source": "a calculated one from the Alexandria database", "space_group": "Cmmm", "cell": {"a": 13.61, "b": 19.612, "c": 3.132}, "sites": [["Ti", "2a", 0, 0, 0], ["Ti", "4g", 0.3188, 0, 0], ["Ti", "4i", 0, 0.1455, 0], ["Ti", "4i", 0, 0.3738, 0], ["Ti", "8p", 0.2437, 0.3291, 0], ["Co", "8q", 0.147, 0.3962, 0.5], ["In", "2c", 0.5, 0, 0.5], ["In", "8q", 0.1069, 0.252, 0.5], ["In", "8q", 0.1505, 0.0737, 0.5]]}}, "values": {"formation_energy_eV_per_atom": -0.283, "energy_above_hull_meV_per_atom": 26, "cohesive_energy_eV_per_atom": 4.12, "band_gap_eV": 0.0, "states_at_fermi_level_per_eV_per_atom": 0.42, "unenhanced_sommerfeld_coefficient_mJ_per_K2_per_mol_of_atoms": 1.0, "density_g_per_cm3": 7.22, "volume_Å3_per_atom": 17.2, "magnetic_order": "antiferromagnetic", "kind_of_order_is_decided_in_this_method": true, "net_moment_μB_per_formula_unit": 0.0, "dimensions_of_bonding": 3, "is_polar": false, "nearest_neighbours_Å": {"Ti–Co": 2.51, "Co–In": 2.82, "Ti–In": 2.85, "Ti–Ti": 2.89}, "neighbours": {"Ti1": "4 Ti (2 at 2.89 and 2 at 3.07 Å) and 8 In at 2.95 Å [cuboctahedron]", "Ti2 and Ti4": "4 Co at 2.56 to 2.57 Å, 6 In at 2.92 to 3.15 Å and 2 Ti at 3.07 Å", "Ti3": "5 Ti (1 at 2.89, 2 at 3.07 and 2 at 3.46 Å) and 8 In (4 at 2.94 and 4 at 3.01 Å)", "Ti5": "2 Co at 2.51 Å (75° apart), 6 In (2 at 2.85, 2 at 2.86 and 2 at 2.98 Å) and 6 Ti (3 at 3.03 to 3.07 and 3 at 3.46 to 3.54 Å)", "Co": "6 Ti (2 at 2.51, 2 at 2.56 and 2 at 2.57 Å) and 3 In (1 at 2.82, 1 at 2.83 and 1 at 2.88 Å)", "In1": "4 Co at 2.83 Å, 8 Ti at 2.92 Å and 2 In at 3.07 Å", "In2": "8 Ti at 2.86 to 3.15 Å, 3 In (1 at 2.88 and 2 at 3.07 Å) and 1 Co at 2.88 Å [distorted anticuboctahedron]", "In3": "1 Co at 2.82 Å, 8 Ti at 2.85 to 3.10 Å and 3 In (1 at 2.90 and 2 at 3.07 Å) [anticuboctahedron]"}, "shortest_distances_of_other_pairs_Å": {"Co–Co": 3.07}, "lowest_mixture_of_other_formulas": [{"formula": "TiIn", "space_group": "P4/mmm", "share_of_atoms": 0.472, "formation_energy_eV_per_atom": -0.263, "structure_is_from": "the Materials Project"}, {"formula": "TiCo", "space_group": "Pm-3m", "share_of_atoms": 0.333, "formation_energy_eV_per_atom": -0.408, "structure_is_from": "the Materials Project"}, {"formula": "Ti2In5", "space_group": "P4/mbm", "share_of_atoms": 0.194, "formation_energy_eV_per_atom": -0.251, "structure_is_from": "the Materials Project"}], "energy_above_that_mixture_meV_per_atom": 26}, "notes_on_the_results": {"notes": ["The relaxed crystal is itself among the listed phases, one from Alexandria."]}, "run_times": {"relaxation_and_ground_state": ["The learned potential PET-OMat, first guess at the structure, which DFT may not use (24 atoms): 7 s on 4 vCPUs (AMD EPYC).", "r²SCAN single point (24 atoms, 24 k-points, spin-polarised): 57 s on 4 vCPUs (Intel Xeon).", "r²SCAN single point, 22 runs: from 9 s (24 atoms, 108 k-points, light settings) to 4.0 min (48 atoms, 48 k-points, spin-polarised, light settings) on 16 vCPUs, summing to 24 min.", "r²SCAN relaxation, 2 runs (spin-polarised): 47 s (24 atoms, 108 k-points, 7 steps) and 81 s (48 atoms, 48 k-points, 5 steps) on 16 vCPUs (AMD EPYC).", "r²SCAN single point (24 atoms, 108 k-points, spin-polarised, light settings): 81 s on 16 vCPUs (Intel Xeon).", "r²SCAN single point with band energies (48 atoms, 108 k-points, bands at 84 k-points, spin-polarised): 2.4 min on 16 vCPUs (AMD EPYC).", "Together these used 8.1 vCPU-hours."]}}